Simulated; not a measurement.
{"series": "One layer on WS₂, antiparallel, on a common lattice", "what_changes": "the upper layer", "about": "These values are gathered from the members' own records, and the series may have further members that aren't given here. A pair of members is compared in the methods that have both. The methods disagree on it if two put it in opposite orders, each by more than any stated margin, and it's otherwise too close to tell if one is within that margin. Signs are counted likewise. A percentage is null where the mean size is within the margin. Agreement between methods doesn't show that they're right.", "quantities": [{"quantity": "the barrier to sliding out of the lower hollow, in meV per cell"}, {"quantity": "the binding energy, in meV/Å²"}, {"quantity": "the spacing in the lower hollow, in Å", "methods_and_checks": ["Plane-wave PAW DFT in VASP, for free-standing layers with static nuclei, each in its method's own structure. Any values in HSE06 or the RPA are instead single points on the r²SCAN+rVV10 structures. Each layer's type of structure is assumed, and it may never have been made in that form. r²SCAN+rVV10's steps are 10% off measured ones in bilayers and 20% in thicker stacks, for BN and dichalcogenides. It puts MoS₂'s above those of WS₂, MoSe₂ and WSe₂, where the one study of all four puts it lowest. Barriers, binding energies and gaps weren't checked against measurements, and the one wall's width that was is 51% too large. "], "members": [{"member": "WS₂", "r²SCAN+rVV10": 3.137, "LDA": 2.947}, {"member": "boron phosphide", "r²SCAN+rVV10": 3.386, "LDA": 3.194}], "agreement": {"margin": 0.005, "all methods": {"on_each_member's_sign": {"agree": 2, "disagree": 0}, "on_each_pair's_order": {"agree": 1, "disagree": 0}}, "LDA against r²SCAN+rVV10": {"on_each_member's_sign": {"agree": 2, "disagree": 0}, "on_each_pair's_order": {"agree": 1, "disagree": 0}, "mean_difference": -0.191, "mean_absolute_difference_as_percent_of_the_mean_size": 5.9, "mean_absolute_difference_in_changes_between_members_as_percent_of_their_mean_size": 0.8}}}, {"quantity": "the gap in the hollow that is lower in r²SCAN+rVV10, in eV", "methods_and_checks": ["Plane-wave PAW DFT in VASP, for free-standing layers with static nuclei, each in its method's own structure. Any values in HSE06 or the RPA are instead single points on the r²SCAN+rVV10 structures. Each layer's type of structure is assumed, and it may never have been made in that form. r²SCAN+rVV10's steps are 10% off measured ones in bilayers and 20% in thicker stacks, for BN and dichalcogenides. It puts MoS₂'s above those of WS₂, MoSe₂ and WSe₂, where the one study of all four puts it lowest. Barriers, binding energies and gaps weren't checked against measurements, and the one wall's width that was is 51% too large. "], "members": [{"member": "WS₂", "r²SCAN+rVV10": 1.55, "LDA": 1.32, "HSE06": 1.946}, {"member": "boron phosphide", "r²SCAN+rVV10": 1.056, "LDA": 0.756, "HSE06": 1.289}], "agreement": {"margin": 0.02, "all methods": {"on_each_member's_sign": {"agree": 2, "disagree": 0}, "on_each_pair's_order": {"agree": 1, "disagree": 0}}, "LDA against r²SCAN+rVV10": {"on_each_member's_sign": {"agree": 2, "disagree": 0}, "on_each_pair's_order": {"agree": 1, "disagree": 0}, "mean_difference": -0.265, "mean_absolute_difference_as_percent_of_the_mean_size": 20.3, "mean_absolute_difference_in_changes_between_members_as_percent_of_their_mean_size": 14.2}, "HSE06 against r²SCAN+rVV10": {"on_each_member's_sign": {"agree": 2, "disagree": 0}, "on_each_pair's_order": {"agree": 1, "disagree": 0}, "mean_difference": 0.314, "mean_absolute_difference_as_percent_of_the_mean_size": 24.1, "mean_absolute_difference_in_changes_between_members_as_percent_of_their_mean_size": 33.0}}}]}